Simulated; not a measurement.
{"formula": "Ba2GeTe2Se2", "space_group": "P2_1/m", "property": "point defect", "of": {"defect": "K on Ba's site", "site": ["Ba", "2e", 0.2292, 0.25, 0.5568]}, "method": {"name": "r²SCAN+rVV10 supercell at one k-point, searched from several starting structures in PBEsol, corrected for its size, and set against HSE06's band edges", "program": "VASP 6.6.1, with our DFT code for the band edges and the permittivity, and pydefect 0.10.1 for the correction", "known_error": "Twenty-four acceptors' levels were 0.26 eV from measured ones on average, and mostly too deep; formation energies were 0.5 eV off for Schottky and Frenkel pairs, nearly all in halides, and a like calculation of neutral oxygen vacancies was 0.8 eV off."}, "notes": ["Only the nearest neighbours are listed, so longer bonds may be left out.", "The remaining notes are on the crystal's structure and ground state.", "Without spin–orbit coupling, a narrow gap in r²SCAN+rVV10 of a compound of Sb, Te, Hg or Tl can be too wide as well as too narrow.", "With spin–orbit coupling a gap in r²SCAN+rVV10 is usually too narrow, so it needn't be nearer the real one than the gap without."], "caution": "Some of these results are doubtful; see the notes after them.", "values": {"host_band_gap_eV": 1.55, "stable_charges": [0, -1], "further_charges_may_be_stable": true, "transition_levels": [{"charges": "0/-1", "above_valence_band_eV": null, "below_conduction_band_eV": null}], "formation_energy_with_fermi_level_at_valence_band_top_eV": {"0": null, "-1": 0.74}, "formation_energy_with_fermi_level_in_mid_gap_eV": -0.03, "growth_for_these_energies": {"favours_the_defect": "most", "chemical_potentials_from_elements_at_0_K_eV": {"K": -2.14, "Ba": -4.39}, "in_equilibrium_with": ["solid Ba₂GeTeSe₃ from our own calculations", "solid K₂GeTe₅ (structure by analogy)", "solid K₂GeTe₃ (structure by analogy)"]}}, "structure": {"cell": {"a": 7.429, "b": 7.211, "c": 9.296, "beta": 108.36}, "sites": [["Ba", "2e", 0.219, 0.25, 0.0546], ["Ba", "2e", 0.2292, 0.25, 0.5568], ["Ge", "2e", 0.7856, 0.25, 0.1989], ["Te", "2e", 0.6062, 0.25, 0.3955], ["Te", "2e", 0.6144, 0.25, 0.9112], ["Se", "4f", 0.0039, 0.0041, 0.7458]], "relaxed_in": "r²SCAN+rVV10", "starting_structure": "a calculated one from the Materials Project"}, "ground_state": {"method": "r²SCAN+rVV10", "program": "our DFT code", "energy_above_hull_meV_per_atom": 0, "magnetic_order": "none"}, "notes_on_the_results": {"notes": ["Charges from +1 to −1 were calculated, in a supercell of 56 atoms whose images lie 12.3 Å apart. There, at one mean-value k-point, away from Γ, VASP relaxed nine defect structures with PBEsol, and then, with r²SCAN+rVV10, the best at each charge that the defect held. A relaxation stops, often at its first step in the second functional, once it is predicted to gain under 4 meV more in the first or 8 meV in the second, and that gain is counted. One that runs out of steps may have up to 50 meV left. The size correction (after Kumagai and Oba) uses a static permittivity of 11.3 to 14.1 by axis. Of two sites it is on the one that is lowest at a charge of −1, by 0.14 eV in PBEsol. Its other charges were started only there, and on another site its levels may differ.", "Aligned by the mean electrostatic potential, HSE06's valence-band top lies 0.24 eV below r²SCAN+rVV10's, and its conduction-band bottom 0.19 eV above r²SCAN+rVV10's, whose gap is 1.11 eV with the supercell's settings. These values leave out spin–orbit coupling, which narrows the ground state's gap by 0.11 eV. Unless it is said below, a deep level stays put while those edges move, so its depth changes by that edge's shift.", "The level (0/−1) isn't settled: at a charge of 0, the search for a trapped hole found only one that has at most a quarter of its orbital on any one atom, and whose depth this method can't give. It isn't known whether the defect can turn positive.", "At a charge of −1, it has 4 Se at 3.32 to 3.38 Å, 4 Te at 3.54 to 3.90 Å and 1 Ge at 3.88 Å, where Ba had 4 Se at 3.30 to 3.35 Å, 4 Te at 3.57 to 3.79 Å and 1 Ge at 3.88 Å.", "These further numbers aren't settled. A state at a charge of 0 isn't counted, since a carrier might trap itself more deeply. If it is counted, then by r²SCAN+rVV10's own states, at 0 and −1, (0/−1) lies 0.06 eV inside the valence band. A carrier in a wide orbital is counted from its band edge there, and moves with it from r²SCAN to HSE06. The energy of a hole in a wide orbital depends on the cell. At its one k-point, the perfect crystal's highest filled level lies 0.21 eV below the valence-band top. At a charge of 0 the search for a trapped hole found one that is bound by 0.27 eV, but only 22% of it lies on its leading atom. The distortion that traps the hole costs 0.23 eV, so that its light would peak at 1.06 eV.", "These numbers aren't settled, and are only for information. With the Fermi level at the valence-band top, the formation energy came out at 0.70 eV or less at a charge of 0. A bound isn't a run's energy, but that of the next charge with a weakly bound carrier added.", "With the Fermi level less than 0.81 eV below the conduction-band bottom its energy is below zero, so it would form until it had pushed the Fermi level back."]}, "run_times": {"this_property": ["Our DFT code, r²SCAN single point (14 atoms, 24 k-points): 16 s on 4 vCPUs (AMD EPYC).", "Our DFT code, r²SCAN single point (14 atoms, 90 k-points): 15 s on 16 vCPUs (AMD EPYC).", "Our DFT code, r²SCAN single point with band energies (14 atoms, 24 k-points, bands at 75 k-points): 16 s on 16 vCPUs (AMD EPYC).", "Our DFT code, r²SCAN single point with band energies (14 atoms, 24 k-points, bands at 22 k-points): 26 s on 4 vCPUs (AMD EPYC).", "Our DFT code, HSE06 single point with band energies (14 atoms, 36 k-points, bands at 3 k-points): 3.2 min on 32 vCPUs (AMD EPYC).", "Our DFT code, r²SCAN single point with band energies (14 atoms, 40 k-points, bands at 4 k-points): 19 s on 4 vCPUs (AMD EPYC).", "Our DFT code, r²SCAN DFPT Γ-point phonons, permittivity and Born charges with their ground state (14 atoms, 60 k-points, further k-points of its own for the field's response): 3.7 min on 16 vCPUs (AMD EPYC).", "pydefect, finite-size charge corrections, 18 runs: 2 to 3 s each on 4 vCPUs (AMD EPYC), summing to 42 s.", "Its runs, timed or not, include those on the perfect crystal, and any on an element, but not those behind its hull of competing phases."]}}